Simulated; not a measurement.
{"formula": "Ra2B5O9I", "space_group": "Pnn2", "property": "point defect", "of": {"defect": "I on O's site", "site": ["O", "4c", 0.062, 0.2763, 0.418]}, "method": {"name": "HSE06 supercell at one k-point, with the atoms held where r²SCAN left them after a search in PBEsol, and corrected for its size", "program": "VASP 6.6.1, with our DFT code for the band gap and the permittivities, and pydefect 0.10.1 for the correction", "known_error": "This sort of defect wasn't checked systematically, but donors' levels deeper than 0.1 eV were 0.3 eV from measured ones on average, and anion vacancies' 0.5 eV."}, "notes": ["The remaining notes are on the crystal's structure and ground state.", "Nearly all the compounds of Ra from which the hull is built are copies of like elements' compounds, so a missing competing phase is likelier than usual.", "The gap in r²SCAN is typically 20 to 30% too narrow, by our tests.", "With spin–orbit coupling a gap in r²SCAN is usually too narrow, so it needn't be nearer the real one than the gap without."], "caution": "Some of these results are doubtful; see the notes after them.", "structure": {"cell": {"a": 12.027, "b": 11.881, "c": 6.745}, "sites": [["Ra", "4c", 0.0218, 0.2125, 0], ["Ra", "4c", 0.2235, 0.5451, 0.1549], ["B", "4c", 0.0477, 0.7324, 0.4697], ["B", "4c", 0.1763, 0.2963, 0.5], ["B", "4c", 0.216, 0.7156, 0.6782], ["B", "4c", 0.232, 0.8121, 0.3431], ["B", "4c", 0.2571, 0.9851, 0.1334], ["O", "4c", 0.062, 0.2763, 0.418], ["O", "4c", 0.0923, 0.7193, 0.654], ["O", "4c", 0.1212, 0.7542, 0.3134], ["O", "4c", 0.1851, 0.2625, 0.7092], ["O", "4c", 0.1997, 0.4193, 0.4837], ["O", "4c", 0.2168, 0.9342, 0.3009], ["O", "4c", 0.2417, 0.7301, 0.8853], ["O", "4c", 0.2432, 0.0989, 0.0977], ["O", "4c", 0.2326, 0.3, 0.0496], ["I", "2a", 0, 0, 0.6393], ["I", "2b", 0, 0.5, -0.1325]], "relaxed_in": "r²SCAN", "starting_structure": "a guess, made by putting other elements into a known structure and scaling its cell"}, "values": {"host_band_gap_eV": 5.35, "stable_charges": [1, 0, -1], "transition_levels": [{"charges": "+1/0", "above_valence_band_eV": 4.01, "below_conduction_band_eV": 1.33}, {"charges": "0/-1", "above_valence_band_eV": 4.51, "below_conduction_band_eV": 0.84}]}, "ground_state": {"method": "r²SCAN", "program": "our DFT code", "energy_above_hull_meV_per_atom": 8, "magnetic_order": "none"}, "notes_on_the_results": {"notes": ["Charges from +1 to −1 were calculated, in a supercell of 136 atoms whose images lie 13.5 Å apart. There, at one mean-value k-point, away from Γ, VASP relaxed 14 defect structures with PBEsol, and then, with r²SCAN, the best at each charge that the defect held. A relaxation stops, often at its first step in the second functional, once it is predicted to gain under 4 meV more in the first or 8 meV in the second, and that gain is counted. One that runs out of steps may have up to 50 meV left. The size correction (after Kumagai and Oba) uses a static permittivity of 6.8 to 7.4 by axis. Of three sites it is on the one that is lowest at a charge of +1, by 1.00 and 2.18 eV in PBEsol. Its other charges were started only there, and on another site its levels may differ. Of the nine sites that O has, only three were calculated.", "VASP then ran HSE06 on three of the defect's structures and on the perfect cell, with the atoms held. Those are the states that were stable in r²SCAN or might become so, and the hybrid hasn't tested any other charge. The valence-band top is the perfect cell's highest level, moved by r²SCAN's step from its k-point to the true top, and the gap of 5.3 eV is HSE06's by our DFT code. These values leave out spin–orbit coupling, which narrows the ground state's gap by 0.15 eV.", "As the Fermi level rises through the gap, the defect's charge goes from +1 to 0, then −1. (+1/0) lies 4.01 eV above the valence-band top and 1.33 eV below the conduction-band bottom. (0/−1) lies 4.51 eV above the valence-band top and 0.84 eV below the conduction-band bottom.", "Counting from the valence-band top, the study from r²SCAN's energies, in the same gap, has (+1/0) at 3.96 eV; (0/−1) at 4.61 eV.", "At a charge of +1, it has 1 B at 2.19 Å, where O had 2 B at 1.37 to 1.50 Å (of which 1 B is now 3.02 Å away), and lies 1.8 Å off the site, and one O atom has moved 1.1 Å away from the defect's site. At a charge of 0, with one unpaired electron and 65% of the atoms' spin on one B, it has 2 B at 2.58 to 3.12 Å and 2 Ra at 3.29 to 3.41 Å, where O had 2 B at 1.37 to 1.50 Å, and lies 2.0 Å off the site, and one O atom has moved 1.1 Å away from the defect's site. At a charge of −1, it has 6 O at 3.04 to 3.78 Å, 4 B at 3.39 to 3.71 Å, 4 Ra at 3.46 to 3.59 Å and 1 I at 3.81 Å, where O had 2 B at 1.37 to 1.50 Å, 2 O at 2.34 to 3.72 Å, 1 Ra at 2.96 Å and 1 I at 3.68 Å (of which 1 B is now 4.35 Å away), and lies 3.2 Å off the site, and one I atom has moved 2.2 Å away from the defect's site.", "At a charge of −1 at least one starting structure didn't settle, or rearranged the whole cell, and is left out.", "At a charge of 0 and −1 it has moved so far that it is really an interstitial beside a vacancy. Only the nearest neighbours are listed, so longer bonds may be left out.", "HSE06 often makes so wide a gap too narrow, by a few tenths of an eV or, in the widest, by over 2 eV, so levels may lie further from one edge or both than is given, and one just inside the true gap may be missed.", "The remaining notes are on the crystal's structure and ground state.", "The crystal's relaxation moved far from the starting structure.", "The ground state's band edges weren't searched for again with spin–orbit coupling, so its gap with that may be too wide."]}, "run_times": {"this_property": ["Our DFT code, r²SCAN single point (68 atoms, 12 k-points): 42 s on 16 vCPUs (Intel Xeon).", "Our DFT code, HSE06 single point with band energies (68 atoms, 4 k-points, bands at 1 k-point): 6.4 min on 32 vCPUs (Intel Xeon).", "Our DFT code, r²SCAN single point with band energies (68 atoms, 45 k-points, bands at 4 k-points): 2.2 min on 16 vCPUs (Intel Xeon).", "Our DFT code, r²SCAN DFPT Γ-point phonons, permittivity and Born charges with their ground state (68 atoms, 12 k-points, 96-point k-mesh for the field's response in a reduced basis): 90 min on 32 vCPUs (Intel Xeon).", "pydefect, finite-size charge corrections, 18 runs: 2 to 3 s each on 4 vCPUs, summing to 42 s.", "Its runs, timed or not, include those on the perfect crystal, and the semilocal search for the defect's structures."]}}